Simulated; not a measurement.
{"formula": "Ba3In2Al2", "space_group": "C2/m", "property": "electric field gradients and quadrupole couplings", "method": {"name": "r²SCAN", "program": "dft", "known_error": "In our tests on 74 crystals, 83 quadrupole couplings of various elements lay typically 10% from the measured ones, and within 25% four times in five, though small ones can be far off."}, "notes": ["The gradients are for atoms at rest. Vzz is the tensor's principal value of largest size. A coupling is the size of eQVzz/h, for the isotope's tabulated quadrupole moment Q (Stone, IAEA, INDC(NDS)-0833, 2021). A site's number counts its element's sites in the structure's order.", "Spin–orbit coupling is left out, which can move the gradients at and beside In. In our tests it moved some heavy elements' by next to nothing, and Bi's in Bi₂Se₃ by over half."], "caution": "Some of these results are doubtful; see the notes after them.", "values": {"sites": {"Ba1": {"Vzz_1e21_V_per_m2": -7.2, "asymmetry": 0.25, "isotope": "137Ba", "quadrupole_coupling_size_MHz": 41.1, "highest_NQR_line_MHz": 20.7}, "Ba2": {"Vzz_1e21_V_per_m2": -6.12, "asymmetry": 0.07, "isotope": "137Ba", "quadrupole_coupling_size_MHz": 34.9, "highest_NQR_line_MHz": 17.5}, "In": {"Vzz_1e21_V_per_m2": -14.3, "asymmetry": 0.84, "isotope": "115In", "quadrupole_coupling_size_MHz": 267, "highest_NQR_line_MHz": 41.8}, "Al": {"Vzz_1e21_V_per_m2": 1.53, "asymmetry": 0.59, "Vzz_axis": "at 80° to its shortest bond (to Al)", "isotope": "27Al", "quadrupole_coupling_size_MHz": 5.44, "highest_NQR_line_MHz": 1.54}}}, "structure": {"cell": {"a": 13.241, "b": 4.582, "c": 9.444, "beta": 116.29}, "sites": [["Ba", "2a", 0, 0, 0], ["Ba", "4i", 0.1945, 0, 0.6432], ["In", "4i", 0.4882, 0, 0.6674], ["Al", "4i", 0.2989, 0, 0.0635]], "relaxed_in": "r²SCAN", "starting_structure": "a calculated one from the Alexandria database"}, "ground_state": {"method": "r²SCAN", "program": "dft", "energy_above_hull_meV_per_atom": 43, "magnetic_order": "none"}, "notes_on_the_results": {"notes": ["By Löwdin's projections, Al's p orbital along the axis of Vzz holds 0.77 electrons, and the two across it 0.77 each on average. These counts move charge from anions to cations, so they compare only between sites with like neighbours, and to about 0.03 electron. In our tests an imbalance of under 0.2 electron followed the gradient poorly.", "At Ba1, Ba2 and In, a coarser mesh of k-points may change the gradient by up to a quarter, or by 0.04 × 10²¹ V/m² where it is small.", "Where the asymmetry is near 1, Vzz's sign and axis say little."]}, "run_times": {"this_property": ["r²SCAN single point with electric field gradients, 2 runs (7 atoms): 15 s (800 k-points) and 20 s (1,701 k-points) on 16 vCPUs (AMD EPYC).", "r²SCAN single point (7 atoms, 432 k-points): 13 s on 16 vCPUs (AMD EPYC).", "Together these used 13 vCPU-minutes."]}}